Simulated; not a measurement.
{"formula": "MnTiO4", "space_group": "I-4m2", "property": "orbital make-up of the electronic states", "method": {"name": "r²SCAN+U (U = 1.7 eV on Mn and 1.4 eV on Ti), with Löwdin's projections of the states", "program": "our DFT code", "known_error": "In our tests on eleven compounds of Cr to Ni, VASP's U, which acts on other orbitals than our DFT code's, gave the d states 1 to 9 points more of the valence edge, in one made the lowest empty state another band's, and moved the d states' centre up by up to 0.4 eV and the anion's p down by up to 0.6 in the five where those were compared, while another choice of orbitals often changes a share by 10 to 60% of itself."}, "notes": ["Our DFT code projects the states on free atoms' orbitals, made orthogonal by Löwdin's method, and our own script averages over energy, so counts and shares are approximate.", "A shell's centre is the mean energy of the middle 80% of its filled states, over all its element's atoms, and its marks are the means around their 10% and 90% points. Its count includes its share of the bonds, so a formally empty shell has one too.", "What a shell has below the lowest energy that is counted, as in the 2s bands of N, O and F, is left out, so its count can be short.", "Energies are from the valence-band top, and states are counted down to −12 eV. A shell may have gaps between its marks, so its centre is a mean and needn't be a level. Weight in a distant band can pull a mark far out, and the centre too.", "The U lowers the filled states of the shell that it acts on and raises the empty ones, so these figures depend on its size.", "The shares of the highest filled and the lowest empty state are means over any states that are degenerate with them. Those within 0.3 eV can differ, since a flatter band nearby can outweigh that state.", "The rest of the states lies in shells that aren't named, such as most elements' outer s, or in no orbital, as between the atoms. Most metals' empty p shells aren't projected on, so their neighbours' counts and shares take in part of that weight.", "The remaining notes are on the crystal's structure and ground state.", "In our tests on oxides, the gap in r²SCAN with a U missed measured ones by 0.5 eV on average, and was about as often too wide as too narrow.", "r²SCAN+U can choose the wrong magnetic order, or give one to a crystal that really has none."], "structure": {"cell": {"a": 3.741, "c": 9.356}, "sites": [["Mn", "2a", 0, 0, 0], ["Ti", "2c", 0, 0.5, 0.25], ["O", "4e", 0, 0, 0.2013], ["O", "4f", 0, 0.5, 0.038]], "relaxed_in": "r²SCAN+U (U = 1.7 eV on Mn and 1.4 eV on Ti)", "starting_structure": "a calculated one from the Alexandria database"}, "values": {"filled_shells": {"Mn 3d": {"electrons_per_atom": 4.7, "centre_eV": -3.91, "lower_mark_eV": -5.8, "upper_mark_eV": -1.1}, "Ti 3d": {"electrons_per_atom": 1.9, "centre_eV": -3.42, "lower_mark_eV": -5.3, "upper_mark_eV": -1.2}, "O 2p": {"electrons_per_atom": 4.9, "centre_eV": -2.66, "lower_mark_eV": -5.2, "upper_mark_eV": -0.6}}, "shares_within_0.3_eV_of_the_valence_band_top_percent": {"O 2p": 86, "Mn 3d": 9, "Ti 3d": 4, "the rest": 1}, "shares_within_0.3_eV_of_the_conduction_band_bottom_percent": {"Mn 3d": 63, "O 2p": 24, "Ti 3d": 2, "the rest": 11}, "shares_of_the_highest_filled_state_percent": {"O 2p": 94, "Ti 3d": 5, "the rest": 1}, "shares_of_the_lowest_empty_state_percent": {"Mn 3d": 71, "O 2p": 15, "Ti 3d": 1, "the rest": 13}, "other_spins_edge_below_the_valence_band_top_eV": 0.12, "other_spins_edge_above_the_conduction_band_bottom_eV": 1.74, "top_and_bottom_have_opposite_spins": true}, "ground_state": {"method": "r²SCAN+U", "program": "our DFT code", "energy_above_hull_meV_per_atom": 58, "magnetic_order": "ferromagnetic"}, "notes_on_the_results": {"notes": ["The remaining notes are on the crystal's structure and ground state.", "Another structure of this formula, one from Alexandria in space group P2_1/c, lies 39 meV per atom below the crystal."]}, "run_times": {"this_property": ["Our DFT code, r²SCAN+U single point with density of states (6 atoms, 9×9×9 k-mesh, 16×16×16 k-mesh for the density of states, spin-polarised): 24 s on 16 vCPUs (AMD EPYC)."]}}